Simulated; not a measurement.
{"series": "A free film of a compound in the phase polar orthorhombic (Pca2₁) with (001) faces, 6 layers of cations thick, in a 1×2 cell, at its crystal's own lattice, with 2 × (OH⁻ added on the polarisation's positive face and H⁺ added on its negative one) in the cell, doped with 1 × (2 Nd for the host's cation and 1 O vacancy) in the cell", "what_changes": "the compound", "about": "These values are gathered from the members' own records, and the series may have further members that aren't given here. A pair of members is compared in the methods that have both. The methods disagree on it if two put it in opposite orders, each by more than any stated margin, and it's otherwise too close to tell if one is within that margin. Signs are counted likewise. A percentage is null where the mean size is within the margin. Agreement between methods doesn't show that they're right.", "quantities": [{"quantity": "the segregation energy from the middle to the top layer, in eV for each atom of the first-named dopant", "methods_and_checks": ["Single points, in VASP unless another code is named, on r²SCAN+rVV10 structures that the learned potential PET-MAD searched, at 0 K with static nuclei. One-shot HSE06 is HSE06's energy and levels on r²SCAN+rVV10's orbitals, without self-consistency. Each member is in the lowest form that was found to keep its phase and its dopants' depth, and their sites in those needn't be alike. r²SCAN+rVV10's segregation energies, against 4 estimated from annealed surfaces (Y in ZrO2 and Al2O3, Ca in MgO and Mg in Al2O3): 143% off on average (our mark is 50%), and 3 are too large in size; 4 of 4 have the right sign. This missed our marks. Their trends across dopants, and the solution energies, are unchecked. A search with twice the effort, from another seed, found a lower form, by over 0.05 eV a cell, in 3 of 35 of the dopants' depths that keep their phase. The largest gain was 1.05 eV a cell, or 70% of their mean solution energy."], "members": [{"member": "HfO2", "note": "Its record lists doubts. With the dopants in the middle, the bonds of a face's layer change by 0.49 Å, though the film passes our mark, so the values that count from it include that rearrangement. Its top is the polarisation's negative face.", "r²SCAN+rVV10": -0.713, "r²SCAN": -0.668, "PBEsol": -0.532, "LDA": -0.559, "one-shot HSE06": -0.561}, {"member": "ZrO2", "note": "Its record lists doubts. With the dopants in the middle, the bonds of a face's layer change by 0.50 Å, though the film passes our mark, so the values that count from it include that rearrangement. Its top is the polarisation's negative face.", "r²SCAN+rVV10": -0.546, "r²SCAN": -0.493, "PBEsol": -0.439, "LDA": -0.513, "one-shot HSE06": -0.411}, {"member": "Hf0.5Zr0.5O2", "note": "Its record lists doubts. With the dopants in the middle, the bonds of a face's layer change by 0.49 Å, though the film passes our mark, so the values that count from it include that rearrangement. Its top is the polarisation's negative face.", "r²SCAN+rVV10": -0.628, "r²SCAN": -0.584, "PBEsol": -0.479, "LDA": -0.507, "one-shot HSE06": -0.511}], "agreement": {"margin": 0.03, "all methods": {"on_each_member's_sign": {"agree": 3, "disagree": 0}, "on_each_pair's_order": {"agree": 2, "disagree": 0, "too_close_to_tell": 1}}, "r²SCAN against r²SCAN+rVV10": {"on_each_member's_sign": {"agree": 3, "disagree": 0}, "on_each_pair's_order": {"agree": 3, "disagree": 0}, "mean_difference": 0.0473, "mean_absolute_difference_as_percent_of_the_mean_size": 7.5, "mean_absolute_difference_in_changes_between_members_as_percent_of_their_mean_size": 5.4}, "PBEsol against r²SCAN+rVV10": {"on_each_member's_sign": {"agree": 3, "disagree": 0}, "on_each_pair's_order": {"agree": 3, "disagree": 0}, "mean_difference": 0.146, "mean_absolute_difference_as_percent_of_the_mean_size": 23.2, "mean_absolute_difference_in_changes_between_members_as_percent_of_their_mean_size": 44.3}, "LDA against r²SCAN+rVV10": {"on_each_member's_sign": {"agree": 3, "disagree": 0}, "on_each_pair's_order": {"agree": 2, "disagree": 0, "too_close_to_tell": 1}, "mean_difference": 0.103, "mean_absolute_difference_as_percent_of_the_mean_size": 16.3, "mean_absolute_difference_in_changes_between_members_as_percent_of_their_mean_size": 72.5}, "one-shot HSE06 against r²SCAN+rVV10": {"on_each_member's_sign": {"agree": 3, "disagree": 0}, "on_each_pair's_order": {"agree": 3, "disagree": 0}, "mean_difference": 0.135, "mean_absolute_difference_as_percent_of_the_mean_size": 21.4, "mean_absolute_difference_in_changes_between_members_as_percent_of_their_mean_size": 21.0}}}, {"quantity": "the segregation energy from the middle to the bottom layer, in eV for each atom of the first-named dopant", "methods_and_checks": ["Single points, in VASP unless another code is named, on r²SCAN+rVV10 structures that the learned potential PET-MAD searched, at 0 K with static nuclei. One-shot HSE06 is HSE06's energy and levels on r²SCAN+rVV10's orbitals, without self-consistency. Each member is in the lowest form that was found to keep its phase and its dopants' depth, and their sites in those needn't be alike. r²SCAN+rVV10's segregation energies, against 4 estimated from annealed surfaces (Y in ZrO2 and Al2O3, Ca in MgO and Mg in Al2O3): 143% off on average (our mark is 50%), and 3 are too large in size; 4 of 4 have the right sign. This missed our marks. Their trends across dopants, and the solution energies, are unchecked. A search with twice the effort, from another seed, found a lower form, by over 0.05 eV a cell, in 3 of 35 of the dopants' depths that keep their phase. The largest gain was 1.05 eV a cell, or 70% of their mean solution energy."], "members": [{"member": "HfO2", "note": "Its record lists doubts. With the dopants in the middle, the bonds of a face's layer change by 0.49 Å, though the film passes our mark, so the values that count from it include that rearrangement. Its top is the polarisation's negative face.", "r²SCAN+rVV10": -0.713, "r²SCAN": -0.666, "PBEsol": -0.531, "LDA": -0.542, "one-shot HSE06": -0.508}, {"member": "ZrO2", "note": "Its record lists doubts. With the dopants in the middle, the bonds of a face's layer change by 0.50 Å, though the film passes our mark, so the values that count from it include that rearrangement. Its top is the polarisation's negative face.", "r²SCAN+rVV10": -0.583, "r²SCAN": -0.552, "PBEsol": -0.43, "LDA": -0.444, "one-shot HSE06": -0.429}, {"member": "Hf0.5Zr0.5O2", "note": "Its record lists doubts. With the dopants in the middle, the bonds of a face's layer change by 0.49 Å, though the film passes our mark, so the values that count from it include that rearrangement. Its top is the polarisation's negative face.", "r²SCAN+rVV10": -0.679, "r²SCAN": -0.635, "PBEsol": -0.512, "LDA": -0.531, "one-shot HSE06": -0.495}], "agreement": {"margin": 0.03, "all methods": {"on_each_member's_sign": {"agree": 3, "disagree": 0}, "on_each_pair's_order": {"agree": 2, "disagree": 0, "too_close_to_tell": 1}}, "r²SCAN against r²SCAN+rVV10": {"on_each_member's_sign": {"agree": 3, "disagree": 0}, "on_each_pair's_order": {"agree": 3, "disagree": 0}, "mean_difference": 0.0407, "mean_absolute_difference_as_percent_of_the_mean_size": 6.2, "mean_absolute_difference_in_changes_between_members_as_percent_of_their_mean_size": 12.3}, "PBEsol against r²SCAN+rVV10": {"on_each_member's_sign": {"agree": 3, "disagree": 0}, "on_each_pair's_order": {"agree": 2, "disagree": 0, "too_close_to_tell": 1}, "mean_difference": 0.167, "mean_absolute_difference_as_percent_of_the_mean_size": 25.4, "mean_absolute_difference_in_changes_between_members_as_percent_of_their_mean_size": 22.3}, "LDA against r²SCAN+rVV10": {"on_each_member's_sign": {"agree": 3, "disagree": 0}, "on_each_pair's_order": {"agree": 2, "disagree": 0, "too_close_to_tell": 1}, "mean_difference": 0.153, "mean_absolute_difference_as_percent_of_the_mean_size": 23.2, "mean_absolute_difference_in_changes_between_members_as_percent_of_their_mean_size": 24.6}, "one-shot HSE06 against r²SCAN+rVV10": {"on_each_member's_sign": {"agree": 3, "disagree": 0}, "on_each_pair's_order": {"agree": 2, "disagree": 0, "too_close_to_tell": 1}, "mean_difference": 0.181, "mean_absolute_difference_as_percent_of_the_mean_size": 27.5, "mean_absolute_difference_in_changes_between_members_as_percent_of_their_mean_size": 39.2}}}, {"quantity": "the solution energy in the middle, against the dopants' and the host's own compounds, in eV for each atom of the first-named dopant", "methods_and_checks": ["Single points, in VASP unless another code is named, on r²SCAN+rVV10 structures that the learned potential PET-MAD searched, at 0 K with static nuclei. One-shot HSE06 is HSE06's energy and levels on r²SCAN+rVV10's orbitals, without self-consistency. Each member is in the lowest form that was found to keep its phase and its dopants' depth, and their sites in those needn't be alike. r²SCAN+rVV10's segregation energies, against 4 estimated from annealed surfaces (Y in ZrO2 and Al2O3, Ca in MgO and Mg in Al2O3): 143% off on average (our mark is 50%), and 3 are too large in size; 4 of 4 have the right sign. This missed our marks. Their trends across dopants, and the solution energies, are unchecked. A search with twice the effort, from another seed, found a lower form, by over 0.05 eV a cell, in 3 of 35 of the dopants' depths that keep their phase. The largest gain was 1.05 eV a cell, or 70% of their mean solution energy."], "members": [{"member": "HfO2", "note": "Its record lists doubts. With the dopants in the middle, the bonds of a face's layer change by 0.49 Å, though the film passes our mark, so the values that count from it include that rearrangement. Its top is the polarisation's negative face.", "r²SCAN+rVV10": 0.033, "r²SCAN": -0.008, "PBEsol": -0.07, "LDA": -0.096, "one-shot HSE06": -0.12}, {"member": "ZrO2", "note": "Its record lists doubts. With the dopants in the middle, the bonds of a face's layer change by 0.50 Å, though the film passes our mark, so the values that count from it include that rearrangement. Its top is the polarisation's negative face.", "r²SCAN+rVV10": 0.01, "r²SCAN": -0.029, "PBEsol": -0.1, "LDA": -0.113, "one-shot HSE06": -0.142}, {"member": "Hf0.5Zr0.5O2", "note": "Its record lists doubts. With the dopants in the middle, the bonds of a face's layer change by 0.49 Å, though the film passes our mark, so the values that count from it include that rearrangement. Its top is the polarisation's negative face.", "r²SCAN+rVV10": 0.037, "r²SCAN": -0.003, "PBEsol": -0.069, "LDA": -0.086, "one-shot HSE06": -0.113}], "agreement": {"margin": 0.03, "all methods": {"on_each_member's_sign": {"agree": 0, "disagree": 2, "too_close_to_tell": 1}, "on_each_pair's_order": {"agree": 0, "disagree": 0, "too_close_to_tell": 3}}, "r²SCAN against r²SCAN+rVV10": {"on_each_member's_sign": {"agree": 0, "disagree": 0, "too_close_to_tell": 3}, "on_each_pair's_order": {"agree": 0, "disagree": 0, "too_close_to_tell": 3}, "mean_difference": -0.04, "mean_absolute_difference_as_percent_of_the_mean_size": null, "mean_absolute_difference_in_changes_between_members_as_percent_of_their_mean_size": null}, "PBEsol against r²SCAN+rVV10": {"on_each_member's_sign": {"agree": 0, "disagree": 2, "too_close_to_tell": 1}, "on_each_pair's_order": {"agree": 0, "disagree": 0, "too_close_to_tell": 3}, "mean_difference": -0.106, "mean_absolute_difference_as_percent_of_the_mean_size": null, "mean_absolute_difference_in_changes_between_members_as_percent_of_their_mean_size": null}, "LDA against r²SCAN+rVV10": {"on_each_member's_sign": {"agree": 0, "disagree": 2, "too_close_to_tell": 1}, "on_each_pair's_order": {"agree": 0, "disagree": 0, "too_close_to_tell": 3}, "mean_difference": -0.125, "mean_absolute_difference_as_percent_of_the_mean_size": null, "mean_absolute_difference_in_changes_between_members_as_percent_of_their_mean_size": null}, "one-shot HSE06 against r²SCAN+rVV10": {"on_each_member's_sign": {"agree": 0, "disagree": 2, "too_close_to_tell": 1}, "on_each_pair's_order": {"agree": 0, "disagree": 0, "too_close_to_tell": 3}, "mean_difference": -0.152, "mean_absolute_difference_as_percent_of_the_mean_size": null, "mean_absolute_difference_in_changes_between_members_as_percent_of_their_mean_size": null}}}, {"quantity": "the solution energy in the top layer, against the dopants' and the host's own compounds, in eV for each atom of the first-named dopant", "methods_and_checks": ["Single points, in VASP unless another code is named, on r²SCAN+rVV10 structures that the learned potential PET-MAD searched, at 0 K with static nuclei. One-shot HSE06 is HSE06's energy and levels on r²SCAN+rVV10's orbitals, without self-consistency. Each member is in the lowest form that was found to keep its phase and its dopants' depth, and their sites in those needn't be alike. r²SCAN+rVV10's segregation energies, against 4 estimated from annealed surfaces (Y in ZrO2 and Al2O3, Ca in MgO and Mg in Al2O3): 143% off on average (our mark is 50%), and 3 are too large in size; 4 of 4 have the right sign. This missed our marks. Their trends across dopants, and the solution energies, are unchecked. A search with twice the effort, from another seed, found a lower form, by over 0.05 eV a cell, in 3 of 35 of the dopants' depths that keep their phase. The largest gain was 1.05 eV a cell, or 70% of their mean solution energy."], "members": [{"member": "HfO2", "note": "Its record lists doubts. With the dopants in the middle, the bonds of a face's layer change by 0.49 Å, though the film passes our mark, so the values that count from it include that rearrangement. Its top is the polarisation's negative face.", "r²SCAN+rVV10": -0.679, "r²SCAN": -0.676, "PBEsol": -0.602, "LDA": -0.655, "one-shot HSE06": -0.681}, {"member": "ZrO2", "note": "Its record lists doubts. With the dopants in the middle, the bonds of a face's layer change by 0.50 Å, though the film passes our mark, so the values that count from it include that rearrangement. Its top is the polarisation's negative face.", "r²SCAN+rVV10": -0.536, "r²SCAN": -0.522, "PBEsol": -0.54, "LDA": -0.626, "one-shot HSE06": -0.553}, {"member": "Hf0.5Zr0.5O2", "note": "Its record lists doubts. With the dopants in the middle, the bonds of a face's layer change by 0.49 Å, though the film passes our mark, so the values that count from it include that rearrangement. Its top is the polarisation's negative face.", "r²SCAN+rVV10": -0.59, "r²SCAN": -0.587, "PBEsol": -0.549, "LDA": -0.593, "one-shot HSE06": -0.624}], "agreement": {"margin": 0.03, "all methods": {"on_each_member's_sign": {"agree": 3, "disagree": 0}, "on_each_pair's_order": {"agree": 1, "disagree": 1, "too_close_to_tell": 1}}, "r²SCAN against r²SCAN+rVV10": {"on_each_member's_sign": {"agree": 3, "disagree": 0}, "on_each_pair's_order": {"agree": 3, "disagree": 0}, "mean_difference": 0.00667, "mean_absolute_difference_as_percent_of_the_mean_size": 1.1, "mean_absolute_difference_in_changes_between_members_as_percent_of_their_mean_size": 7.7}, "PBEsol against r²SCAN+rVV10": {"on_each_member's_sign": {"agree": 3, "disagree": 0}, "on_each_pair's_order": {"agree": 2, "disagree": 0, "too_close_to_tell": 1}, "mean_difference": 0.038, "mean_absolute_difference_as_percent_of_the_mean_size": 6.8, "mean_absolute_difference_in_changes_between_members_as_percent_of_their_mean_size": 56.6}, "LDA against r²SCAN+rVV10": {"on_each_member's_sign": {"agree": 3, "disagree": 0}, "on_each_pair's_order": {"agree": 1, "disagree": 1, "too_close_to_tell": 1}, "mean_difference": -0.023, "mean_absolute_difference_as_percent_of_the_mean_size": 6.5, "mean_absolute_difference_in_changes_between_members_as_percent_of_their_mean_size": 79.7}, "one-shot HSE06 against r²SCAN+rVV10": {"on_each_member's_sign": {"agree": 3, "disagree": 0}, "on_each_pair's_order": {"agree": 3, "disagree": 0}, "mean_difference": -0.0177, "mean_absolute_difference_as_percent_of_the_mean_size": 2.9, "mean_absolute_difference_in_changes_between_members_as_percent_of_their_mean_size": 22.4}}}, {"quantity": "the change in the top's vacuum level over the bottom's, with the dopants in the top layer, in eV", "methods_and_checks": ["Single points, in VASP unless another code is named, on r²SCAN+rVV10 structures that the learned potential PET-MAD searched, at 0 K with static nuclei. One-shot HSE06 is HSE06's energy and levels on r²SCAN+rVV10's orbitals, without self-consistency. Each member is in the lowest form that was found to keep its phase and its dopants' depth, and their sites in those needn't be alike. It hasn't been checked against measurements. A search with twice the effort, from another seed, found a lower form, by over 0.05 eV a cell, in 3 of 35 of the dopants' depths that keep their phase. The largest gain was 1.05 eV a cell, or 70% of their mean solution energy. With hydrogen on the faces, the levels depend on which of several nearly tied arrangements is lowest. In 33 of our first 94 watered films with several forms, those within 0.1 eV of each other differed by over 0.5 eV in the vacuum's step, and by up to 1.9 eV, or 30% of an ionisation energy. A doped film often has several nearly tied forms, and which is lowest can change the vacuum's step by 1 eV, or as much as its whole size."], "members": [{"member": "HfO2", "note": "Its record lists doubts. With the dopants in the middle, the bonds of a face's layer change by 0.49 Å, though the film passes our mark, so the values that count from it include that rearrangement. Its top is the polarisation's negative face.", "r²SCAN+rVV10": -0.29, "r²SCAN": -0.29, "PBEsol": -0.29, "LDA": -0.3}, {"member": "ZrO2", "note": "Its record lists doubts. With the dopants in the middle, the bonds of a face's layer change by 0.50 Å, though the film passes our mark, so the values that count from it include that rearrangement. Its top is the polarisation's negative face.", "r²SCAN+rVV10": 0.18, "r²SCAN": 0.17, "PBEsol": 0.19, "LDA": 0.2}, {"member": "Hf0.5Zr0.5O2", "note": "Its record lists doubts. With the dopants in the middle, the bonds of a face's layer change by 0.49 Å, though the film passes our mark, so the values that count from it include that rearrangement. Its top is the polarisation's negative face.", "r²SCAN+rVV10": -0.39, "r²SCAN": -0.39, "PBEsol": -0.38, "LDA": -0.39}], "agreement": {"margin": 0.05, "all methods": {"on_each_member's_sign": {"agree": 3, "disagree": 0}, "on_each_pair's_order": {"agree": 3, "disagree": 0}}, "r²SCAN against r²SCAN+rVV10": {"on_each_member's_sign": {"agree": 3, "disagree": 0}, "on_each_pair's_order": {"agree": 3, "disagree": 0}, "mean_difference": -0.00333, "mean_absolute_difference_as_percent_of_the_mean_size": 1.2, "mean_absolute_difference_in_changes_between_members_as_percent_of_their_mean_size": 1.8}, "PBEsol against r²SCAN+rVV10": {"on_each_member's_sign": {"agree": 3, "disagree": 0}, "on_each_pair's_order": {"agree": 3, "disagree": 0}, "mean_difference": 0.00667, "mean_absolute_difference_as_percent_of_the_mean_size": 2.3, "mean_absolute_difference_in_changes_between_members_as_percent_of_their_mean_size": 1.8}, "LDA against r²SCAN+rVV10": {"on_each_member's_sign": {"agree": 3, "disagree": 0}, "on_each_pair's_order": {"agree": 3, "disagree": 0}, "mean_difference": 0.00333, "mean_absolute_difference_as_percent_of_the_mean_size": 3.5, "mean_absolute_difference_in_changes_between_members_as_percent_of_their_mean_size": 5.3}}}]}